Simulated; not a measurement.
{"material": "amorphous B₅₂N₂₁H₁₇Si₁₀ at 1.729 g/cm³", "nominal_atomic_percent": {"B": 52.0, "H": 17.0, "N": 21.0, "Si": 10.0}, "how_its_cells_were_made": "Learned potentials (NEPs) cooled 6 melts of about 114 atoms (starting temperature 2800 to 3200 K) at 24 to 110 K/ps, at the stated density. Of several coolings of each, the amorphous one of lowest energy was annealed by the learned potential PET-MAD. The amorphous ones were 6 from NEP89. VASP, in r²SCAN+rVV10 without spin, then relaxed each glass's atoms at 0 K. Springs hindered gas molecules from forming while it was hot. The density is an input. So fast a quench leaves far more dangling bonds than a real film has, and the composition may really crystallise or unmix.", "cell": "Number 1 of 6. One cell's values scatter about the glass's.", "atoms_in_the_cell": {"B": 59, "H": 19, "N": 24, "Si": 11}, "structure": {"method": "A learned potential's quench, last relaxed in r²SCAN+rVV10 by our DFT code.", "cubic_cell_side_angstrom": 10.774, "positions_angstrom": {"B": [[3.24, 10.56, 5.4], [8.29, 1.5, 8.45], [2.26, 0.28, 6.81], [2.93, 8.89, 5.14], [8.08, 4.13, 4.0], [9.46, 8.38, 6.59], [0.2, 3.0, 7.25], [0.44, 10.25, 4.73], [7.81, 2.48, 9.81], [3.06, 5.33, 5.09], [9.67, 6.69, 7.2], [8.03, 1.99, 6.69], [2.29, 8.85, 0.85], [0.72, 4.57, 5.36], [1.79, 8.26, 6.36], [9.99, 2.0, 0.39], [6.9, 6.34, 7.96], [4.15, 5.19, 2.9], [4.54, 9.49, 5.45], [1.3, 6.66, 1.21], [2.85, 4.56, 1.07], [9.64, 1.96, 7.65], [7.02, 6.69, 6.22], [6.61, 7.99, 7.35], [3.58, 6.23, 8.64], [3.03, 9.47, 6.78], [0.75, 0.05, 0.53], [7.16, 10.39, 1.36], [0.2, 9.11, 6.13], [5.73, 10.7, 8.61], [1.22, 8.63, 4.71], [1.7, 2.33, 0.61], [6.76, 1.17, 7.71], [7.63, 8.4, 6.0], [9.32, 7.96, 8.37], [8.08, 9.05, 7.63], [0.58, 0.06, 6.39], [2.09, 10.08, 4.13], [7.59, 1.81, 2.65], [3.98, 6.98, 1.17], [1.37, 9.63, 7.42], [8.58, 6.34, 8.59], [10.54, 8.62, 0.88], [1.52, 5.22, 3.15], [7.55, 7.78, 8.83], [4.0, 7.7, 9.29], [0.24, 4.25, 1.14], [1.7, 0.7, 5.15], [9.57, 6.31, 1.31], [5.56, 4.64, 0.71], [2.27, 4.4, 7.3], [6.05, 8.99, 5.82], [8.03, 9.5, 9.42], [8.73, 6.92, 5.73], [3.21, 0.32, 0.28], [7.5, 10.63, 8.4], [8.24, 5.65, 6.98], [4.74, 9.13, 0.58], [6.5, 4.64, 3.98]], "H": [[6.17, 6.33, 5.48], [10.3, 10.54, 4.02], [4.07, 5.73, 5.56], [8.16, 1.18, 5.82], [1.85, 7.17, 6.82], [1.64, 1.83, 4.76], [4.48, 7.41, 2.19], [3.75, 2.8, 0.58], [7.08, 7.16, 2.81], [2.4, 10.23, 3.0], [1.14, 9.53, 8.59], [10.17, 8.29, 9.11], [10.42, 0.77, 6.89], [0.84, 7.8, 3.93], [8.93, 5.64, 9.5], [6.04, 5.67, 8.44], [2.92, 8.23, 9.41], [7.22, 2.88, 6.35], [10.76, 6.25, 7.21]], "N": [[1.6, 3.13, 7.72], [6.92, 5.0, 1.1], [9.74, 4.88, 1.28], [4.76, 7.71, 10.72], [8.69, 2.66, 0.16], [0.36, 5.12, 4.01], [10.55, 3.85, 6.15], [6.11, 9.5, 0.8], [2.04, 4.77, 5.9], [1.47, 5.14, 1.52], [3.09, 5.15, 8.15], [8.17, 3.06, 2.86], [0.96, 9.41, 0.74], [10.17, 0.57, 0.39], [0.37, 2.88, 0.75], [1.91, 0.93, 0.43], [2.48, 7.42, 1.08], [5.32, 4.86, 3.54], [3.44, 9.74, 0.69], [2.83, 3.23, 0.71], [4.16, 5.3, 1.3], [7.05, 0.72, 2.21], [2.87, 5.3, 3.62], [10.71, 7.19, 1.15]], "Si": [[9.39, 5.62, 4.17], [4.77, 9.03, 7.86], [8.3, 3.88, 1.31], [8.99, 9.95, 0.43], [4.8, 1.05, 9.99], [5.88, 3.14, 10.04], [7.56, 6.65, 1.5], [5.03, 2.43, 7.95], [8.77, 3.88, 6.1], [6.57, 8.02, 10.7], [2.78, 1.86, 7.84]]}}, "density": {"method": "It's an input.", "g_per_cm3": 1.73}, "pressure": {"method": "The static pressure at that density, in r²SCAN+rVV10 by our DFT code.", "known_error": "It was within 1.5 GPa of VASP's in 19 films. It depends on the quench, and isn't a prediction of a deposited film's stress.", "gpa": -4.4}, "thermal_conductivity": {"method": "Calculated by the harmonic theory of Allen and Feldman, in r²SCAN+rVV10 without spin, by our plane-wave PAW DFT code. That relaxed the cell's atoms again at its volume, to 0.003 eV/Å, and found its force constants by perturbation theory, at 500 eV and the k-point (¼, ¼, ¼). They were interpolated to 4×4×4 wavevectors, with the long-ranged forces of the Born charges. A mode's diffusivity sums its couplings to the others by the heat flux, and we gave that sum's delta function a Gaussian's standard deviation of 2 meV, which is four spacings of the lower half of the modes. The modes have Bose–Einstein statistics, and the structure is frozen at every temperature. Anharmonicity, the long free paths of sound waves, any electrons' heat and a film's interfaces are left out.", "known_error": "It failed its check, and can read far too low. For 17 films of silicon nitride, silicon and carbon at room temperature, it gave a median 0.7 of the measured value, and 0.4 to 1.0 for eight in ten. It told them apart no better than one constant does. Hydrogenated silicon came out at a third of the measured value, and a bulk diamond-like carbon at under a tenth. Three carbon films read 0.8 to 1.5 at room temperature, and 0.4 to 0.9 at 100 K.", "cautions": ["Some of these results are doubtful; see the notes after them."], "at_300_k_w_per_m_k": 0.801, "along_x_y_and_z_at_300_k_w_per_m_k": [1.08, 0.958, 0.369], "by_temperature_w_per_m_k": {"100 K": 0.332, "150 K": 0.496, "200 K": 0.624, "250 K": 0.724, "300 K": 0.801, "400 K": 0.909, "500 K": 0.977, "600 K": 1.02}, "notes_on_the_results": {"cautions": ["In this cell, halving or doubling the Gaussian changes the value at 100 K by 12%."]}}, "dielectric_response": {"method": "Perturbation theory in r²SCAN+rVV10 by our DFT code, on a shifted 2×2×2 mesh, with the ions' part from the harmonic modes at Γ. One soft mode can dominate that part in a cell.", "known_error": "These weren't checked against measurements, and defect levels in a quenched cell's gap can inflate them. In 16 cells the electronic constant was a median 7% above that of a method in VASP, and the static one 11%.", "electronic_dielectric_constant": 5.35, "static_dielectric_constant": 7.66, "mean_born_charges_e": {"B": 0.77, "H": -0.29, "N": -2.36, "Si": 1.49}}, "run_times": ["r²SCAN+rVV10 relaxation, perturbation theory with a field and Allen–Feldman sums in our DFT code (113 atoms): 664 s on 16 vCPUs (AMD EPYC)."]}